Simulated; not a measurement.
{"formula": "BaPbCu2F8", "space_group": "I422", "property": "magnetic ground state among collinear orders", "method": {"name": "r²SCAN", "program": "dft", "known_error": "On insulators without a U in our tests, it told rightly whether a magnet has a net moment or is an antiferromagnet in 124 of 135, missed measured ordered moments by 0.4 μB on average, and gave an order to 9 of 22 that really have none. Its competing phases and elements may have used any of our builds. Put on one zero, their energies agreed within 0.13 meV per atom in nine of ten, but about one magnetic run in fifty ended in another state."}, "notes": ["The moments are spins alone, and a site's is that within a sphere whose radius is about 0.4 of its atom's shortest bond.", "The values with spin–orbit coupling rest on a further run, with no atom moved and the spins started along c. All the others leave it out."], "caution": "Some of these results are doubtful; see the notes after them.", "values": {"magnetic_order": "antiferromagnetic", "kind_of_order_is_decided_in_this_method": true, "net_moment_μB_per_formula_unit": 0.0, "site_moments_μB": {"Cu": [0.75, -0.75], "F": [0.06, -0.06]}, "with_spin_orbit": {"sizes_of_spin_moments_μB": {"Cu": 0.75}}, "without_it_on_the_same_k_points": {"sizes_of_spin_moments_μB": {"Cu": 0.75}}, "list_of_orders": [{"order": "the ground state's order (spins opposed in none of the Cu–Cu pairs at 4.14 Å and all at 5.42 Å)", "energy_meV_per_magnetic_atom": -0.6}, {"order": "spins opposed in half of the Cu–Cu pairs at 4.14 Å and half at 5.42 Å", "energy_meV_per_magnetic_atom": -0.4}, {"order": "spins opposed in half of the Cu–Cu pairs at 4.14 Å and all at 5.42 Å", "energy_meV_per_magnetic_atom": -0.3}, {"order": "spins opposed in half of the Cu–Cu pairs at 4.14 Å and none at 5.42 Å", "energy_meV_per_magnetic_atom": -0.3}, {"order": "spins opposed in all of the Cu–Cu pairs at 4.14 Å and none at 5.42 Å", "energy_meV_per_magnetic_atom": -0.2}, {"order": "parallel spins", "energy_meV_per_magnetic_atom": 0}]}, "structure": {"cell": {"a": 5.857, "c": 10.842}, "sites": [["Ba", "2a", 0, 0, 0], ["Pb", "2b", 0, 0, 0.5], ["Cu", "4d", 0, 0.5, 0.25], ["F", "16k", 0.1555, 0.3285, 0.3711]], "relaxed_in": "r²SCAN", "starting_structure": "a calculated one, made by putting other elements into a structure from the Materials Project or the Crystallography Open Database and relaxing it with the learned potential PET-OMat"}, "ground_state": {"method": "r²SCAN", "program": "dft", "energy_above_hull_meV_per_atom": 14}, "notes_on_the_results": {"notes": ["By their coarse meshes of k-points, the list's energies can be several meV off.", "The lowest orders that were compared lie within 1 meV per magnetic atom of each other, so in this method the crystal would order only below about 10 K, if at all, unless other pairs of spins couple more strongly.", "Spins are parallel out to 4.14 Å, and opposed in all of the Cu–Cu pairs at 5.42 Å and in none at 5.86 Å. The spins form alternating (001) layers, 5.4 Å apart.", "This is the lowest state found from eight collinear starts. The list's distances and energies, per Cu, are from rougher runs with fewer k-points, on the structure relaxed from parallel spins. With the full k-points, and relaxed only where that promised a gain, this state lies 0.6 meV per Cu below parallel spins. Relaxing this order promised next to no gain, so its structure is the one to which the parallel start relaxed. The list leaves out further states, from −0.1 up.", "Without a U, the gap in r²SCAN of a compound with moments on an open d shell can be several times too narrow."]}}